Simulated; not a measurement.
{"reaction": "TiBr → Ti + Br", "what": "Loss of Br from titanium monobromide as a radical, in the gas", "about": "Each species is calculated as one uncharged molecule in vacuum, in its lowest form found, whatever its form in a real solid, liquid or vapour. Molecules are chosen to fill series, and some have never been made.", "series": ["Loss of Br from MBr as a radical, in the gas", "Loss of X from TiX as a radical, in the gas", "Loss of Br from TiBrₙ as a radical, in the gas"], "method": {"program": "The DFT code, in Gaussian basis sets, with all electrons and scalar relativity (X2C).", "structures": "Shapes, conformers and spins were searched with the learned potential OrbMol-v2. The lowest few of each spin were then relaxed in PBE0-D3(BJ), which also gave the harmonic vibrations. That used x2c-TZVPPall on C and H, and the energies' basis on other atoms.", "energies": "Single points on those structures, each with a search for lower electronic states, in x2c-TZVPPall (quadruple zeta from K on) with added diffuse functions, and with no counterpoise correction. Open shells are unrestricted, and so is a singlet where that lowers it. Each species has the spin that is lowest in ωB97M-V, which is the main method. ωB97M(2) is a double hybrid. Its second-order term can fail badly for a partly filled d shell, above all in the first row.", "CCSD(T)": "On restricted Hartree–Fock orbitals, in x2c-TZVPPall, plus MP2's change on going to x2c-QZVPPall with added diffuse functions. Hf to Hg instead have cc-pwCVTZ-PP and cc-pwCVQZ-PP, with core potentials. The valence is correlated, with any shells just under it, and the rest is frozen. It isn't extrapolated to a complete basis.", "thermal_terms": "An ideal gas at 1 bar, of rigid rotors with PBE0-D3(BJ)'s unscaled harmonic vibrations. The entropy of modes under about 100 cm⁻¹ is damped by Grimme's formula. Only one conformer counts, so entropies and free energies of floppy molecules are rough. All the methods share these terms, and the spin–orbit shift.", "charges_and_bond_orders": "Intrinsic charges and spin populations come from the DFT code's own form of intrinsic atomic orbitals, and bond orders are Wiberg–Mayer indices in similar orbitals.", "spin_orbit_coupling": "Only degenerate radicals' first-order lowering is counted, from their PBE0 orbitals, or for a free atom from the DFT code's built-in PBE atom."}, "check_against_measurements": "On 30 measured transition metals' bond enthalpies (nearly all to F, Cl or methyl, and none of them to Zr or Hf), ωB97M-V is off by a mean of 18 kJ/mol (4.8%), and passes the marks that were set beforehand. Its changes between like molecules are 23% off, and 47 of the 49 clear ones have the right sign. The other methods' mean errors are PBE0-D3(BJ) 3.7%, r²SCAN-D4 6.2%, ωB97M(2) 5.3%, CCSD(T) 3.8% on 25. CCSD(T)'s leaves out 1 case with a free Cu atom or opposed spins, withheld by a rule made after this check showed that such values can be far off.", "check_of_the_search": "Of 139 random reactions that were searched again, with 2.5 times the effort and other random starts, 0 of 263 species and 2 of 32 saddles came out over 4 kJ/mol lower. The largest fall in a barrier was 41 kJ/mol (13%). The reaction enthalpies moved by a mean of 0.1 kJ/mol (0.04%). That leaves out 1 whose repeat hadn't ended.", "doubts": ["Some of these results are doubtful; see the notes after them."], "products_less_reactants": {"enthalpy_at_298_K_kJ_per_mol": {"ωB97M-V": 351.5, "PBE0-D3(BJ)": 396.9, "r²SCAN-D4": 430.2, "ωB97M(2)": 355.4, "CCSD(T)": 348.0}, "agreement": "The 5 values agree on its sign. They span 82 kJ/mol, or 23% of ωB97M-V's.", "its_parts_kJ_per_mol": {"ωB97M-V electronic energy": 366.2, "spin–orbit shift": -15.6, "PBE0-D3(BJ) zero-point energy": -1.8, "heating to 298 K": 2.7}, "PBE0-D3(BJ)_entropy_at_298_K_J_per_mol_K": 93, "ωB97M-V_Gibbs_energy_at_1_bar_kJ_per_mol": {"298 K": 324, "500 K": 305, "700 K": 286}, "D3(BJ)_dispersion's_part_of_PBE0's_value_kJ_per_mol": 3.7}, "the_broken_bond_in_PBE0-D3(BJ)": {"ligand": "Br", "distances_Å": {"Ti–Br": 2.403}, "bond_order": 0.85, "relaxed_force_constant_N_per_m": 166, "ligand's_intrinsic_charge_e": -0.54, "ligand's_Bader_charge_e": -0.7, "electronic_energy_to_part_the_unrelaxed_fragments_kJ_per_mol": 410, "their_relaxation_afterwards_kJ_per_mol": {"the rest": 0, "the ligand": 0}}, "ceilings_on_the_rate": {"method": "A rough ceiling, as no path was searched: the equilibrium constant, times the rate at which the two products would rejoin if every collision of hard spheres 5 Å across did so, and at most kT/h. A barrier to rejoining, a change of spin or the need to line up makes the real rate lower, perhaps by powers of ten. It's the forward rate alone, in the high-pressure limit, so a small molecule at a reactor's pressure can be far slower, and a surface far faster. The rates aren't checked against measurements, and an error of 10 kJ/mol changes one 8-fold at 300 °C. The methods share their entropies, whose error can be tenfold too, and isn't in the spread.", "200 °C": {"log10_of_the_rate_per_s": {"ωB97M-V": -24.1, "PBE0-D3(BJ)": -29.1, "r²SCAN-D4": -32.8, "ωB97M(2)": -24.5, "CCSD(T)": -23.7}, "spread_across_methods_in_powers_of_ten": 9.1, "in_ωB97M-V": {"set_by": "the products' parting", "ΔH_kJ_per_mol": 352, "log10_of_the_prefactor_of_exp(−ΔH/RT)_per_s": 14.8}}, "300 °C": {"log10_of_the_rate_per_s": {"ωB97M-V": -17.3, "PBE0-D3(BJ)": -21.5, "r²SCAN-D4": -24.5, "ωB97M(2)": -17.7, "CCSD(T)": -17.0}, "spread_across_methods_in_powers_of_ten": 7.5, "in_ωB97M-V": {"set_by": "the products' parting", "ΔH_kJ_per_mol": 353, "log10_of_the_prefactor_of_exp(−ΔH/RT)_per_s": 14.8}}, "400 °C": {"log10_of_the_rate_per_s": {"ωB97M-V": -12.6, "PBE0-D3(BJ)": -16.1, "r²SCAN-D4": -18.7, "ωB97M(2)": -12.9, "CCSD(T)": -12.3}, "spread_across_methods_in_powers_of_ten": 6.4, "in_ωB97M-V": {"set_by": "the products' parting", "ΔH_kJ_per_mol": 353, "log10_of_the_prefactor_of_exp(−ΔH/RT)_per_s": 14.8}}}, "species": [{"species": "TiBr", "name": "titanium monobromide", "formula": "BrTi", "spin": "quartet", "⟨S²⟩_in_ωB97M-V": 3.754, "spins_tried": ["doublet", "quartet"], "electronic_energies_of_other_low_spins_over_this_one_kJ_per_mol": {"broken-symmetry doublet (a mixture of spins, with ⟨S²⟩ = 1.40 in ωB97M-V)": {"ωB97M-V": 31.4, "PBE0-D3(BJ)": 54.7, "r²SCAN-D4": 56.4, "ωB97M(2)": 32.5}}, "starts_relaxed": {"by the learned potential": 18, "by DFT, until clearly higher": 2}, "in_PBE0-D3(BJ)": {"bonds_to_the_centre": [{"ligand": "Br", "count": 1, "distances_Å": {"Ti–Br": 2.403}, "bond_order": 0.85, "relaxed_force_constant_N_per_m": 166, "ligand's_intrinsic_charge_e": -0.54}], "centre's_charge_e": {"intrinsic": 0.54, "Bader": 0.7}, "centre's_intrinsic_spin_population": 3.01, "dipole_moment_D": 4.26, "highest_filled_level_eV": -5.22, "orbital_gap_eV": 3.12, "zero_point_energy_kJ_per_mol": 1.8, "entropy_at_298_K_J_per_mol_K": 262, "strongest_harmonic_infrared_bands_[cm⁻¹,km/mol]": [[307, 31]], "atoms_Å": "Ti 0.000 0.000 0.000; Br -1.145 -2.048 -0.515"}}, {"species": "Ti", "name": "titanium atom", "formula": "Ti", "spin": "triplet", "⟨S²⟩_in_ωB97M-V": 2.002, "spins_tried": ["singlet", "triplet", "quintet"], "electronic_energies_of_other_low_spins_over_this_one_kJ_per_mol": {"quintet": {"ωB97M-V": 51.4, "PBE0-D3(BJ)": 6.4, "r²SCAN-D4": -27.8, "ωB97M(2)": 74.5}, "broken-symmetry singlet (a mixture of spins, with ⟨S²⟩ = 1.00 in ωB97M-V)": {"ωB97M-V": 45.7, "PBE0-D3(BJ)": 48.2, "r²SCAN-D4": 43.3, "ωB97M(2)": 45.6}}, "in_PBE0-D3(BJ)": {"centre's_intrinsic_spin_population": 2.0, "dipole_moment_D": 0.0, "highest_filled_level_eV": -4.74, "orbital_gap_eV": 2.45, "zero_point_energy_kJ_per_mol": 0.0, "entropy_at_298_K_J_per_mol_K": 180, "atoms_Å": "Ti 0.000 0.000 0.000"}}, {"species": "Br", "name": "bromine atom", "formula": "Br", "smiles": "[Br]", "spin": "doublet", "⟨S²⟩_in_ωB97M-V": 0.752}], "notes_on_the_results": {"doubts": ["The methods disagree on the spin of Ti: the quintet is lower in r²SCAN-D4. Every value is for the triplet."]}, "run_times": ["search over shapes, conformers and spins, with the learned potential OrbMol-v2 (2 atoms): 12 s on 4 vCPUs (AMD EPYC).", "PBE0-D3(BJ) relaxations and vibrations, in the DFT code, 3 runs (1 to 2 atoms): 7 to 293 s each on 4 vCPUs (AMD EPYC, Intel Xeon).", "single points in four functionals, with PBE0's charges and bond orders, in the DFT code, 6 runs (1 to 2 atoms): 12 to 254 s each on 4 vCPUs (AMD EPYC, Intel Xeon).", "CCSD(T) in a triple-zeta basis, and MP2 in a quadruple-zeta one, in the DFT code, 3 runs (1 to 2 atoms): 4 to 100 s each on 4 vCPUs (AMD EPYC).", "PBE0-D3(BJ) single points of the two unrelaxed fragments, in the DFT code (1 atoms): 15 s on 4 vCPUs (AMD EPYC)."]}